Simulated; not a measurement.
{"formula": "Hf2Zr3", "space_group": "C2/c", "property": "electric field gradients and quadrupole couplings", "method": {"name": "r²SCAN", "program": "dft", "known_error": "In our tests on 74 crystals, 83 quadrupole couplings of various elements lay typically 10% from the measured ones, and within 25% four times in five, though small ones can be far off."}, "notes": ["The gradients are for atoms at rest. Vzz is the tensor's principal value of largest size. A coupling is the size of eQVzz/h, for the isotope's tabulated quadrupole moment Q (Stone, IAEA, INDC(NDS)-0833, 2021). A site's number counts its element's sites in the structure's order.", "Spin–orbit coupling is left out, which can move the gradients at and beside Hf. In our tests it moved some heavy elements' by next to nothing, and Bi's in Bi₂Se₃ by over half."], "caution": "Some of these results are doubtful; see the notes after them.", "structure": {"cell": {"a": 10.721, "b": 5.591, "c": 8.228, "beta": 110.88}, "sites": [["Hf", "8f", 0.1005, 0.1648, 0.4503], ["Zr", "4e", 0, 0.6712, 0.25], ["Zr", "8f", 0.1978, 0.3346, 0.1493]], "relaxed_in": "r²SCAN", "starting_structure": "a calculated one from the Alexandria database"}, "values": {"sites": {"Hf": {"Vzz_1e21_V_per_m2": 8.32, "asymmetry": 0.05, "Vzz_axis": "at 39° to its shortest bond (to Zr)", "isotope": "177Hf", "quadrupole_coupling_size_MHz": 678, "highest_NQR_line_MHz": 145}, "Zr1": {"Vzz_1e21_V_per_m2": 5.37, "asymmetry": 0.04, "isotope": "91Zr", "quadrupole_coupling_size_MHz": 22.9, "highest_NQR_line_MHz": 6.85}, "Zr2": {"Vzz_1e21_V_per_m2": 4.64, "asymmetry": 0.15, "isotope": "91Zr", "quadrupole_coupling_size_MHz": 19.8, "highest_NQR_line_MHz": 5.9}}}, "ground_state": {"method": "r²SCAN", "program": "dft", "energy_above_hull_meV_per_atom": 39, "magnetic_order": "none"}, "notes_on_the_results": {"notes": ["Among the atoms of Hf, Vzz lies along 2 different directions.", "At Zr1 and Zr2, a coarser mesh of k-points may change the gradient by up to a quarter, or by 0.04 × 10²¹ V/m² where it is small."]}, "run_times": {"this_property": ["r²SCAN single point with electric field gradients, 2 runs (10 atoms): 31 s (810 k-points) and 52 s (1,920 k-points) on 16 vCPUs (AMD EPYC)."]}}